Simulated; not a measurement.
{"material": "AgMg(110) on Ta-ended Ta₂AlC(0001) (211 MAX structure)", "family": "metal films on conducting carbides and nitrides", "design": {"metal": "AgMg(110)", "substrate": "Ta2AlC(0001):Ta"}, "interface": "AgMg(110) on Ta-ended Ta₂AlC(0001) (211 MAX structure)", "metal_structure": "caesium chloride", "model": "A clean film on a clean face, at 0 K. It is strained to a common cell with at least six of its atoms to a layer, and never to a smaller one or a multiple of that, even where the two lattices match, so it usually meets the face at many different sites. The work of adhesion is the work to part them, or twice the metal's surface energy if that is less. The contact angle follows from it by the Young–Dupré equation.", "method": "r²SCAN+rVV10 with PAW at 450 eV, in the DFT code. The learned potential PET-MAD searched for the face's reconstruction and the film's placing, and DFT relaxed the lowest that it found, with the ceramic's lower half held and the film's outer layers rigid. There is no dipole correction. Each material's crystal and surface energy, and an insulator's band edges, were calculated once beforehand, and aren't among this design's timed runs.", "check_against_measurements": {"summary": "The work of adhesion was compared with published wetting, mostly read at second hand (Samsonov 1980, Xiao 1996, Nicholas 1998, Frage 2002, and others). Nearly all is of liquid drops, whose works were divided by 0.78, the median ratio of the liquids' measured tensions to the calculated surface energies. Only six pairs on these crystals were scored, too few for a verdict. Changes between Ag, Cu, Co and Ni on TiN were 0.89 J/m² off, against 1.68 for predicting none. The one change of substrate was 2.7 J/m² off, against a single doubtful angle for Co on ZrN, so the least change is supported only for a change of metal. On TiN and TiC, Ag, Cu, Co and Sn came out 0.5 to 1.2 J/m² too high. Pairs that reacted in the laboratory or were disputed were left out, though some are allowed here, such as Co on TiC. The angle was not scored, and the height is unchecked. Those six are all on the rock salt structure. Two that were found later, Cu on Mo₂C and Ag on Ti₂SnC, were missed by 0.1 and 0.2 J/m². The second was calculated to wet fully, so its value is just twice silver's surface energy. The other structures are unchecked, as are films of Sb, Bi and compounds.", "properties": {"work of adhesion": {"bar": "missed, with an error in a change of 1.30 J/m² where at most 0.45 was allowed, on 4 independent changes where 8 were needed", "least_change_taken_as_resolved": "1.5 J/m²"}}}, "warnings": ["This face's ending names its highest atoms, or an ionic crystal's highest cation, which needn't make up its whole outer plane.", "The film is perfectly ordered, and none of its elements is let gather at a face. Its contact angle is only formal."], "work_of_adhesion_J_per_m2": 2.18, "work_to_part_J_per_m2": 3.4, "work_to_part_before_sides_relax_J_per_m2": 3.52, "work_to_part_by_PET_MAD_J_per_m2": 3.05, "given_back_as_sides_relax_J_per_m2": {"film": 0.09, "ceramic": 0.03}, "contact_angle_degrees": 0, "metal_surface_energy_J_per_m2": 1.09, "ceramic_surface_energy_mean_of_both_faces_J_per_m2": 2.78, "first_layer_above_highest_ceramic_atom_angstrom": 2.45, "first_layer_to_nearest_ceramic_atom": {"Ag–Al": {"least_angstrom": 7.3, "mean_angstrom": 7.31, "film_atoms": 6, "film_atoms_near_the_least": 6, "near_means_within_angstrom": 0.35}, "Ag–Ta": {"least_angstrom": 2.83, "mean_angstrom": 2.86, "film_atoms": 6, "film_atoms_near_the_least": 6, "near_means_within_angstrom": 0.35}, "Ag–C": {"least_angstrom": 3.71, "mean_angstrom": 3.81, "film_atoms": 6, "film_atoms_near_the_least": 6, "near_means_within_angstrom": 0.35}, "Mg–Al": {"least_angstrom": 7.39, "mean_angstrom": 7.4, "film_atoms": 6, "film_atoms_near_the_least": 6, "near_means_within_angstrom": 0.35}, "Mg–Ta": {"least_angstrom": 2.92, "mean_angstrom": 2.94, "film_atoms": 6, "film_atoms_near_the_least": 6, "near_means_within_angstrom": 0.35}, "Mg–C": {"least_angstrom": 3.81, "mean_angstrom": 3.91, "film_atoms": 6, "film_atoms_near_the_least": 6, "near_means_within_angstrom": 0.35}}, "in_the_top_angstrom_of_a_cell_of_the_bare_face": "1 Ta", "area_angstrom2": 89.7, "film_principal_strains": [0.0213, -0.0422], "angle_as_laid_between_film_shortest_in_plane_bond_and_face_shortest_repeat_degrees": 0.0, "k_mesh": [3, 3, 1], "crystals": ["Ta₂AlC is indexed in P63/mmc, with a = 3.069 Å, c = 13.909 Å, as DFT relaxed it. It started from the Materials Project's entry mp-1025441, which PET-MAD relaxed first.", "AgMg is indexed in Pm-3m, with a = 3.288 Å, as DFT relaxed it. It started from the Crystallography Open Database's entry 1509456, which PET-MAD relaxed first."], "structure_relaxed_by_PET_MAD": {"cell_angstrom": [[-1.534, 7.973, 0.0], [-10.74, -2.658, 0.0], [0.0, 0.0, 32.224]], "elements": ["Al", "Al", "Al", "Al", "Al", "Al", "Al", "Al", "Al", "Al", "Al", "Ta", "Ta", "Ta", "Ta", "Ta", "Ta", "Ta", "Ta", "Ta", "Ta", "Ta", "C", "C", "C", "C", "C", "C", "C", "C", "C", "C", "C", "Ta", "Ta", "Ta", "Ta", "Ta", "Ta", "Ta", "Ta", "Ta", "Ta", "Ta", "Al", "Al", "Al", "Al", "Al", "Al", "Al", "Al", "Al", "Al", "Al", "Ta", "Ta", "Ta", "Ta", "Ta", "Ta", "Ta", "Ta", "Ta", "Ta", "Ta", "C", "C", "C", "C", "C", "C", "C", "C", "C", "C", "C", "Ta", "Ta", "Ta", "Ta", "Ta", "Ta", "Ta", "Ta", "Ta", "Ta", "Ta", "Mg", "Mg", "Mg", "Mg", "Mg", "Mg", "Ag", "Ag", "Ag", "Ag", "Ag", "Ag", "Mg", "Mg", "Mg", "Mg", "Mg", "Mg", "Ag", "Ag", "Ag", "Ag", "Ag", "Ag", "Mg", "Mg", "Mg", "Mg", "Mg", "Mg", "Ag", "Ag", "Ag", "Ag", "Ag", "Ag", "Mg", "Mg", "Mg", "Mg", "Mg", "Mg", "Ag", "Ag", "Ag", "Ag", "Ag", "Ag"], "positions_angstrom": [[-9.209, 1.773, 5.5], [-10.743, 4.431, 5.5], [-6.14, 1.773, 5.5], [-7.674, 4.431, 5.5], [-7.674, -0.884, 5.5], [-3.071, 1.773, 5.5], [-4.606, 4.431, 5.5], [-4.606, -0.884, 5.5], [-10.743, -0.884, 5.5], [-1.537, 4.431, 5.5], [-3.071, 7.088, 5.5], [-7.677, 0.889, 7.719], [-9.212, 3.547, 7.719], [-4.609, 0.889, 7.719], [-6.143, 3.547, 7.719], [-7.677, 6.204, 7.719], [-1.54, 0.889, 7.719], [-3.074, 3.547, 7.719], [-4.609, 6.204, 7.719], [-9.212, -1.768, 7.719], [-10.746, 0.889, 7.719], [-1.54, 6.204, 7.719], [-9.209, 0.002, 8.976], [-10.743, 2.659, 8.976], [-6.14, 0.002, 8.976], [-7.675, 2.659, 8.976], [-9.209, 5.317, 8.976], [-3.072, 0.002, 8.976], [-4.606, 2.659, 8.976], [-6.14, 5.317, 8.976], [-0.003, 0.002, 8.976], [-1.537, 2.659, 8.976], [-3.072, 5.317, 8.976], [-9.206, 1.772, 10.237], [-10.74, 4.429, 10.237], [-6.137, 1.772, 10.237], [-7.672, 4.429, 10.237], [-7.672, -0.886, 10.237], [-3.069, 1.772, 10.237], [-4.603, 4.429, 10.237], [-4.603, -0.886, 10.237], [-10.74, -0.886, 10.237], [-1.534, 4.429, 10.237], [-3.069, 7.087, 10.237], [-7.666, 0.875, 12.49], [-9.2, 3.534, 12.486], [-4.615, 0.883, 12.488], [-6.143, 3.534, 12.49], [-7.672, 6.191, 12.489], [-1.548, 0.892, 12.481], [-3.082, 3.55, 12.484], [-4.62, 6.2, 12.486], [-9.197, -1.779, 12.484], [-10.741, 0.89, 12.482], [-1.538, 6.204, 12.481], [-9.199, 1.758, 14.726], [-10.73, 4.414, 14.721], [-6.14, 1.764, 14.745], [-7.672, 4.416, 14.739], [-7.66, -0.904, 14.736], [-3.084, 1.788, 14.721], [-4.618, 4.438, 14.734], [-4.618, -0.884, 14.738], [-10.736, -0.886, 14.705], [-1.534, 4.437, 14.717], [-3.08, 7.097, 14.714], [-9.2, -0.028, 15.99], [-10.74, 2.648, 15.991], [-6.121, -0.02, 16.023], [-7.661, 2.629, 16.008], [-9.19, 5.28, 16.01], [-3.076, 0.024, 15.968], [-4.597, 2.666, 16.0], [-6.131, 5.314, 15.999], [-12.285, 5.318, 15.961], [-1.54, 2.684, 15.958], [-3.078, 5.337, 15.97], [-7.664, 0.827, 17.265], [-9.19, 3.481, 17.269], [-4.589, 0.911, 17.284], [-6.133, 3.539, 17.271], [-7.659, 6.157, 17.288], [-1.531, 0.942, 17.207], [-3.069, 3.599, 17.253], [-4.601, 6.259, 17.255], [-9.207, -1.827, 17.225], [-10.721, 0.867, 17.229], [-1.544, 6.222, 17.229], [-9.518, 6.958, 19.74], [-14.94, 5.46, 19.772], [-10.815, 3.878, 19.734], [-18.97, 7.314, 19.77], [-16.189, 2.356, 19.779], [-13.68, 8.638, 19.751], [-12.252, 6.267, 19.656], [-17.574, 4.822, 19.708], [-13.565, 3.037, 19.725], [-10.918, 9.446, 19.695], [-18.82, 1.808, 19.719], [-16.356, 7.887, 19.729], [-11.593, 7.782, 22.036], [-16.951, 6.396, 22.09], [-12.858, 4.663, 22.049], [-8.778, 2.914, 22.07], [-18.231, 3.332, 22.084], [-14.136, 1.524, 22.084], [-10.183, 5.359, 22.044], [-15.535, 3.951, 22.075], [-11.457, 2.242, 22.018], [-19.654, 5.782, 22.074], [-16.83, 0.873, 22.093], [-14.26, 7.074, 22.043], [-9.536, 6.87, 24.399], [-14.906, 5.541, 24.399], [-10.814, 3.769, 24.399], [-18.997, 7.313, 24.399], [-16.184, 2.44, 24.399], [-13.627, 8.641, 24.399], [-12.221, 6.205, 24.399], [-17.591, 4.876, 24.399], [-13.499, 3.105, 24.399], [-10.942, 9.306, 24.399], [-18.87, 1.776, 24.399], [-16.312, 7.977, 24.399], [-11.582, 7.756, 26.724], [-16.952, 6.427, 26.724], [-12.86, 4.655, 26.724], [-8.769, 2.883, 26.724], [-18.23, 3.326, 26.724], [-14.139, 1.555, 26.724], [-10.175, 5.319, 26.724], [-15.545, 3.991, 26.724], [-11.454, 2.219, 26.724], [-19.637, 5.762, 26.724], [-16.824, 0.89, 26.724], [-14.267, 7.091, 26.724]]}, "structure_relaxed_by_DFT": {"cell_angstrom": [[-1.534, 7.973, 0.0], [-10.74, -2.658, 0.0], [0.0, 0.0, 32.224]], "elements": ["Al", "Al", "Al", "Al", "Al", "Al", "Al", "Al", "Al", "Al", "Al", "Ta", "Ta", "Ta", "Ta", "Ta", "Ta", "Ta", "Ta", "Ta", "Ta", "Ta", "C", "C", "C", "C", "C", "C", "C", "C", "C", "C", "C", "Ta", "Ta", "Ta", "Ta", "Ta", "Ta", "Ta", "Ta", "Ta", "Ta", "Ta", "Al", "Al", "Al", "Al", "Al", "Al", "Al", "Al", "Al", "Al", "Al", "Ta", "Ta", "Ta", "Ta", "Ta", "Ta", "Ta", "Ta", "Ta", "Ta", "Ta", "C", "C", "C", "C", "C", "C", "C", "C", "C", "C", "C", "Ta", "Ta", "Ta", "Ta", "Ta", "Ta", "Ta", "Ta", "Ta", "Ta", "Ta", "Mg", "Mg", "Mg", "Mg", "Mg", "Mg", "Ag", "Ag", "Ag", "Ag", "Ag", "Ag", "Mg", "Mg", "Mg", "Mg", "Mg", "Mg", "Ag", "Ag", "Ag", "Ag", "Ag", "Ag", "Mg", "Mg", "Mg", "Mg", "Mg", "Mg", "Ag", "Ag", "Ag", "Ag", "Ag", "Ag", "Mg", "Mg", "Mg", "Mg", "Mg", "Mg", "Ag", "Ag", "Ag", "Ag", "Ag", "Ag"], "positions_angstrom": [[-9.209, 1.773, 5.5], [-10.743, 4.431, 5.5], [-6.14, 1.773, 5.5], [-7.674, 4.431, 5.5], [-7.674, -0.884, 5.5], [-3.071, 1.773, 5.5], [-4.606, 4.431, 5.5], [-4.606, -0.884, 5.5], [-10.743, -0.884, 5.5], [-1.537, 4.431, 5.5], [-3.071, 7.088, 5.5], [-7.677, 0.889, 7.719], [-9.212, 3.547, 7.719], [-4.609, 0.889, 7.719], [-6.143, 3.547, 7.719], [-7.677, 6.204, 7.719], [-1.54, 0.889, 7.719], [-3.074, 3.547, 7.719], [-4.609, 6.204, 7.719], [-9.212, -1.768, 7.719], [-10.746, 0.889, 7.719], [-1.54, 6.204, 7.719], [-9.209, 0.002, 8.976], [-10.743, 2.659, 8.976], [-6.14, 0.002, 8.976], [-7.675, 2.659, 8.976], [-9.209, 5.317, 8.976], [-3.072, 0.002, 8.976], [-4.606, 2.659, 8.976], [-6.14, 5.317, 8.976], [-0.003, 0.002, 8.976], [-1.537, 2.659, 8.976], [-3.072, 5.317, 8.976], [-9.206, 1.772, 10.237], [-10.74, 4.429, 10.237], [-6.137, 1.772, 10.237], [-7.672, 4.429, 10.237], [-7.672, -0.886, 10.237], [-3.069, 1.772, 10.237], [-4.603, 4.429, 10.237], [-4.603, -0.886, 10.237], [-10.74, -0.886, 10.237], [-1.534, 4.429, 10.237], [-3.069, 7.087, 10.237], [-7.667, 0.88, 12.458], [-9.2, 3.538, 12.456], [-4.604, 0.882, 12.453], [-6.136, 3.536, 12.458], [-7.666, 6.192, 12.457], [-1.539, 0.895, 12.446], [-3.072, 3.552, 12.449], [-4.608, 6.203, 12.451], [-9.201, -1.77, 12.453], [-10.74, 0.891, 12.45], [-1.536, 6.21, 12.448], [-9.201, 1.758, 14.688], [-10.732, 4.422, 14.677], [-6.13, 1.763, 14.698], [-7.665, 4.417, 14.696], [-7.658, -0.903, 14.689], [-3.079, 1.789, 14.677], [-4.608, 4.438, 14.691], [-4.605, -0.882, 14.692], [-10.741, -0.885, 14.672], [-1.538, 4.443, 14.674], [-3.076, 7.102, 14.675], [-9.203, -0.028, 15.946], [-10.753, 2.653, 15.945], [-6.122, -0.015, 15.972], [-7.659, 2.633, 15.961], [-9.198, 5.287, 15.961], [-3.074, 0.032, 15.929], [-4.597, 2.673, 15.958], [-6.13, 5.322, 15.957], [-12.291, 5.318, 15.928], [-1.553, 2.686, 15.916], [-3.082, 5.344, 15.933], [-7.668, 0.834, 17.176], [-9.198, 3.49, 17.181], [-4.59, 0.907, 17.212], [-6.13, 3.54, 17.184], [-7.665, 6.164, 17.212], [-1.538, 0.946, 17.15], [-3.07, 3.604, 17.184], [-4.602, 6.257, 17.175], [-9.21, -1.815, 17.155], [-10.739, 0.872, 17.152], [-1.547, 6.226, 17.164], [-9.491, 6.962, 19.698], [-14.952, 5.444, 19.718], [-10.797, 3.889, 19.69], [-18.96, 7.306, 19.72], [-16.186, 2.35, 19.724], [-13.68, 8.637, 19.703], [-12.246, 6.261, 19.603], [-17.574, 4.825, 19.618], [-13.577, 3.037, 19.632], [-10.902, 9.442, 19.598], [-18.811, 1.828, 19.621], [-16.358, 7.868, 19.627], [-11.592, 7.8, 21.958], [-16.948, 6.389, 22.017], [-12.855, 4.654, 21.968], [-8.782, 2.937, 21.99], [-18.234, 3.345, 22.01], [-14.13, 1.505, 22.006], [-10.188, 5.382, 22.002], [-15.526, 3.933, 22.036], [-11.455, 2.246, 21.958], [-19.662, 5.806, 22.047], [-16.83, 0.877, 22.062], [-14.253, 7.057, 21.988], [-9.536, 6.873, 24.339], [-14.906, 5.544, 24.339], [-10.814, 3.772, 24.339], [-18.997, 7.316, 24.339], [-16.184, 2.444, 24.339], [-13.627, 8.645, 24.339], [-12.221, 6.208, 24.339], [-17.591, 4.88, 24.339], [-13.499, 3.108, 24.339], [-10.942, 9.309, 24.339], [-18.87, 1.779, 24.339], [-16.312, 7.98, 24.339], [-11.581, 7.759, 26.664], [-16.952, 6.43, 26.664], [-12.86, 4.658, 26.664], [-8.768, 2.887, 26.664], [-18.23, 3.33, 26.664], [-14.139, 1.558, 26.664], [-10.175, 5.323, 26.664], [-15.545, 3.994, 26.664], [-11.454, 2.222, 26.664], [-19.637, 5.766, 26.664], [-16.824, 0.893, 26.664], [-14.266, 7.094, 26.664]]}, "work_of_adhesion_is_capped": "The calculated work to part is larger than the metal's own work of cohesion, so the work of adhesion is the latter. The work to part is the interface's, and a margin of under about 0.1 J/m² doesn't settle which would break first.", "run_times": ["search of a film's placings with PET-MAD (136 atoms): 46 s on 16 vCPUs (AMD EPYC).", "r²SCAN+rVV10 relaxation of a slab, 5 runs (48 to 136 atoms): 35 to 270 s each on 16 vCPUs (AMD EPYC, Intel Xeon)."]}